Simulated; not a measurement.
{"film": "amorphous In–Ga–Sn oxide (In:Ga:Sn = 4:1:1)", "defect": "one added H", "series": "Added H atoms in amorphous In–Ga–Sn oxide (In:Ga:Sn = 4:1:1), from site to site", "method": "Plane-wave PAW DFT in our DFT code, at the one k-point (¼, ¼, ¼) and at the film's own fixed lattice. r²SCAN found the structures, with the middle of a smooth cutoff at 330 eV in the searches and then at 540 eV. HSE06, DD-PBE0 and HISS are single points at those structures, at 510 eV. DD-PBE0 has 1/ε∞ = 0.254 of exact exchange, by the film's calculated ε∞, and HISS is a double range-separated hybrid. An even number of electrons was relaxed without spin, and then tested for a lower magnetic state in r²SCAN, but in the hybrids only at saddles with a narrow gap. \"HSE06, relaxed\" is no single point, but has each structure converged again in HSE06. At each charge DFT relaxed starting structures about the site, and for a full shell that stayed there a learned potential proposed more. The lowest form at the site was taken, which needn't be the lowest in the cell. Where hops were searched, it then settled, step by step, into any lower minimum that it reaches with its electrons kept, either over less than 0.2 eV or, if that minimum is no hop away, by a way no higher than its lowest hop. Values are for the settled form unless they say otherwise. H was searched throughout one sphere, of radius 3.5 Å about an O, so its forms lie at different places. At +1 it's a hydroxyl. At −1 it was searched as H⁻ on metal, and separately as a hydroxyl beside two electrons that metals trap within 4.2 Å of the H, and a level takes the lower of those in each method unless it says otherwise. That second search mostly began by drawing two metals together as the O between them made way, or by making room for a lone pair on any Sn, Sb or Ge. It had no learned potential, hops or settling, so how fast its form arises is unknown, and charge 0 wasn't started from it. A hop moves an O or H by over 1.5 Å to another site, or changes what an H is bonded to. It keeps any trapped electrons at every minimum and saddle on its way, and in r²SCAN has a barrier back of at least 0.15 eV. Its barrier is r²SCAN's highest saddle over the start, with no zero-point energy or correction for images. Where it has several, those within 0.1 eV of that one were tested too, and some lower ones, as where its prefactor is large. Its rate adds the waiting time over any of them that lengthens the wait by a quarter or more in some method. An untested one may still be the slowest. A rate is along that one way, and counts no time in any minimum but the start. A hop's end may fall further. A single hop may be undone, so these aren't the activation energies of diffusion. Climbing-image nudged elastic bands (NEBs) ran towards the likeliest neighbouring minima. A saddle was sought at each hump, and any that converged was relaxed down both sides, until saddles, or NEBs with no hump, joined the two ends, or a few rounds had run. The lowest hops found are given, with each sort of end in turn. Rates are from harmonic transition-state theory with quantum modes and no thermal expansion, times Skodje and Truhlar's tunnelling factor for a parabolic barrier. A prefactor is one saddle's rate divided by exp(−barrier/kT), so it includes the zero-point energy, which the barrier leaves out. Every method's rate has r²SCAN's prefactor, in which any other mode within 15 cm⁻¹ of zero counts as 15. The modes are the whole cell's, at the lower cutoff. Structures and charges are r²SCAN's. A metal counts as bonded to O and to H within 2.65 and 2.45 Å for In, 2.35 and 2.2 Å for Ga and 2.6 and 2.35 Å for Sn. A bond to O is broken or made if it passes that by 0.15 Å on both sides. Coordinates are in Å from the O, the vacant site, the H or the middle of two H.", "film's_making": "The film is modelled by 6 cubic and periodic cells of 155 atoms, with no surface and no hydrogen of their own. They're fully oxidised (In at +3, Ga at +3, Sn at +4), so no cation dopes them, and they have no carriers. A learned potential cooled each from a melt, at 30 K/ps from 1,900 to 700 K, at no pressure. Its cations began mixed at random, and cells so small can't show whether they would separate. r²SCAN relaxed the cells to zero pressure, though a cube keeps a shear stress, mostly of 1 to 2 GPa, and aged them: it put a vacancy (neutral, and +2) or a proton at each O, or a hydride beside each metal atom, relaxed, undid that and relaxed again, and kept forms that were over 0.04 eV lower with no O–O or metal–metal bond. A wider search can still find lower ones. A sputtered or ALD film isn't made so, and its structure may differ.", "known_errors": "A random sample of defects was repeated, across some tens of amorphous oxides of In or Sn with various other cations. At the same structures, 55 r²SCAN barriers differed in VASP by 0.04 eV (root mean square; 5% of their mean). Against the RPA at the same structures, 227 barriers differed by 14% of their mean in r²SCAN, 8% in HSE06, 7% in DD-PBE0 and 18% in HISS (root mean squares). On average r²SCAN's were 7% lower, and HISS's 7% higher. The following tests are of the same methods in amorphous In–Ga–Zn oxides, and not in this film. At 34 sites r²SCAN's search was repeated with twice the effort and another seed. Of their 50 lowest barriers, 37 stayed within 0.05 eV. The rest moved by a median of 24%, and three several-fold, mostly as the defect began in another form. At the full cutoff and with opposite finite differences, 12 hops' r²SCAN prefactors moved by 0.08 of a decade (root mean square; 20%), but the harmonic approximation itself wasn't tested. Converged again in cells eight times as large, in r²SCAN at the lower cutoff, 61 barriers moved by 0.10 eV (root mean square; 12% of their mean), and most where the defect rearranges the film widely. Nine more had saddles whose filled level lay over r²SCAN's conduction edge or within 0.3 eV of it, and at least four of those ionised. Even with their electrons kept at the defect, the nine fell by 25% on average (17% in HSE06 at those structures), and two by over 75%. ", "lab_check": "Nothing that this method gives for defects in this film has been checked against measurements. Against six measured amorphous oxides with Sn or Mg, HSE06's gaps were on average 31% too narrow, and HISS's and DD-PBE0's 12 and 15% off (root mean squares). What follows is of the same method in oxides of In, Ga and Zn alone. We found no measurement of single hops in a film, or of H⁻'s, so only H⁺'s long-range diffusion was tested. For H⁺ in crystalline In₂O₃, HSE06's diffusivity at 450 °C was 6 times the measured one, within our bar of 30 times, but its activation energy was 44% (0.21 eV) too high, which misses our bar of 25%. In amorphous InGaZnO₄, HSE06's diffusivity (a geometric mean of eight cells) was off from four measured ones by a factor of 12 (from the logarithms' root mean square), within the bar of 30, being about 12 times too low at 100 °C and 19 times too high at 400. Its activation energy was 54% (0.44 eV) over the slope through those four, which misses the bar of 25%, and the other methods' were 46 to 68% over. The search was widened after the first comparison, in which HSE06 had a factor of 14 and 61%. The four are from one study, by way of a later paper's figure, of films rich in H whose ratio we took to be 1:1:1, and don't lie on one line: deuterium's slope up to 200 °C is 0.89 eV, and H's from 300 °C is 1.29. In crystalline ZnO, where we set no bar as measured slopes disagree, HSE06's diffusivity at 300 °C was about 85 times two measured ones, which traps may lower. Models of films' anneals and transistors' drift that were built on like calculations have missed their tests against measurements.", "cell": {"atoms": "In40 Ga10 Sn10 O95", "side_Å": 12.5, "film's_density_g/cm³": 6.61}, "site": "cell 3, site 149, an O that was chosen at random, apart from its cell's others", "charges": [{"charge": "+1", "start": {"hydrogen_is": "a hydroxyl", "hydrogen": [{"nearest_O_Å": 0.974, "next_O_Å": 2.3, "between_those_O_Å": 2.66, "nearest_O's_metals": "Sn at 2.08 Å (6 O), In at 2.23 Å (6 O)", "Bader_charge_e": 0.6}]}, "search": "14 relaxations at neighbouring places, 41 NEBs and 50 saddles", "hops": [{"hop": "the proton moves to another O", "saddles_on_the_way": 1, "H_moves_Å": [1.38], "film's_change": {"furthest_move": "O by 0.44 Å", "bonds_broken": "1 Sn–O"}, "saddle": {"its_unstable_mode_moves_most": "H", "hydrogen": [{"nearest_O_Å": 1.183, "next_O_Å": 1.3, "between_those_O_Å": 2.35, "nearest_O's_metals": "Sn at 2.10 Å (6 O), In at 2.11 Å (6 O), In at 2.15 Å (6 O)", "Bader_charge_e": 0.62}], "atoms_within_3.5_Å_of_the_moving_H_xyz": "H 0.00 0.00 0.00; O -1.02 0.54 -0.24; O 0.69 -1.06 -0.31; In -1.44 -1.48 -0.69; In -0.62 1.31 -2.21; O -0.27 2.47 1.42; O 1.02 2.37 -1.34; O 0.18 -0.12 2.92; O -1.29 -2.31 1.32; Sn -2.11 2.02 0.77; Sn 1.65 -2.52 0.77; O -1.48 -0.66 -2.72; In 2.41 -0.52 -2.15; O -2.53 0.57 2.11; Sn -1.52 -1.07 2.85; O 3.10 1.39 0.41; In 1.65 3.00 0.52", "imaginary_wavenumber_cm⁻¹": 1148}, "end": {"hydrogen_is": "a hydroxyl", "hydrogen": [{"nearest_O_Å": 0.978, "next_O_Å": 2.03, "between_those_O_Å": 2.55, "nearest_O's_metals": "In at 2.11 Å (6 O), Sn at 2.14 Å (6 O), In at 2.21 Å (6 O)", "Bader_charge_e": 0.63}]}, "end_over_the_start_eV": {"r²SCAN": 0.28, "HSE06": 0.31, "DD-PBE0": 0.31, "HISS": 0.34, "HSE06, relaxed": 0.31}, "barrier_eV": {"r²SCAN": 0.67, "HSE06": 0.78, "DD-PBE0": 0.78, "HISS": 0.95, "HSE06, relaxed": 0.77}, "barrier's_range_across_methods": {"eV": 0.28, "percent_of_their_mean": 35}, "repeats": [{"method": "Exact exchange with RPA correlation in our DFT code, on r²SCAN's orbitals, with a screening cutoff of 200 eV and at the same k-point and structures. The program warns of so coarse a mesh, but in one InGaZnO₄ cell a 2×2×2 one moved a level and two barriers by under 0.01 eV (about 1% of a barrier).", "barrier_eV": 0.83}], "zero-point_change_eV": -0.15, "rates": {"100 °C": {"prefactor_THz": 2500.0, "log10_of_the_rate_per_second": {"r²SCAN": 6.3, "HSE06": 4.9, "DD-PBE0": 4.8, "HISS": 2.5, "HSE06, relaxed": 5.0}, "range_in_decades": 3.8, "H's_rate_over_D's": 5.9}, "250 °C": {"prefactor_THz": 500.0, "log10_of_the_rate_per_second": {"r²SCAN": 8.2, "HSE06": 7.2, "DD-PBE0": 7.1, "HISS": 5.5, "HSE06, relaxed": 7.3}, "range_in_decades": 2.7, "H's_rate_over_D's": 3.3}, "400 °C": {"prefactor_THz": 230.0, "log10_of_the_rate_per_second": {"r²SCAN": 9.3, "HSE06": 8.6, "DD-PBE0": 8.5, "HISS": 7.2, "HSE06, relaxed": 8.6}, "range_in_decades": 2.1, "H's_rate_over_D's": 2.6}}}, {"hop": "the proton moves to another O", "saddles_on_the_way": 3, "H_moves_Å": [1.9], "film's_change": {"furthest_move": "O by 0.98 Å", "move_over_0.5_Å": "8 O, 1 Ga and 1 In", "bonds_broken": "1 In–O, 2 Ga–O and 1 Sn–O", "bonds_made": "2 In–O and 1 Ga–O"}, "saddle": {"its_unstable_mode_moves_most": "H", "hydrogen": [{"nearest_O_Å": 1.204, "next_O_Å": 1.24, "between_those_O_Å": 2.33, "nearest_O's_metals": "Ga at 1.81 Å (4 O), Sn at 2.16 Å (6 O)", "Bader_charge_e": 0.61}], "atoms_within_3.5_Å_of_the_moving_H_xyz": "H 0.00 0.00 0.00; O 0.51 -0.03 1.09; O -0.27 -0.68 -1.00; Sn 0.20 -2.10 0.51; Ga 2.19 0.58 0.79; O -2.45 1.11 -0.79; In 1.21 -0.09 -2.60; O -2.14 -1.71 0.90; In -2.49 -0.87 -1.16; O 2.73 -0.02 -0.95; O 0.06 2.61 -1.63; O -1.34 2.82 1.03; O 2.27 -2.33 0.52; O -1.16 0.36 3.13; O 2.42 2.39 0.22", "imaginary_wavenumber_cm⁻¹": 1024}, "end": {"hydrogen_is": "a hydroxyl", "hydrogen": [{"nearest_O_Å": 1.022, "next_O_Å": 1.46, "between_those_O_Å": 2.42, "nearest_O's_metals": "Ga at 1.83 Å (4 O), Sn at 2.16 Å (6 O)", "Bader_charge_e": 0.64}]}, "end_over_the_start_eV": {"r²SCAN": 0.27, "HSE06": 0.23, "DD-PBE0": 0.22, "HISS": 0.19, "HSE06, relaxed": 0.22}, "barrier_eV": {"r²SCAN": 0.76, "HSE06": 0.7, "DD-PBE0": 0.7, "HISS": 0.71, "HSE06, relaxed": 0.72}, "barrier's_range_across_methods": {"eV": 0.07, "percent_of_their_mean": 10}, "zero-point_change_eV": -0.09, "rates": {"100 °C": {"prefactor_THz": 98.0, "log10_of_the_rate_per_second": {"r²SCAN": 3.7, "HSE06": 4.6, "DD-PBE0": 4.5, "HISS": 4.5, "HSE06, relaxed": 4.3}, "range_in_decades": 0.9, "H's_rate_over_D's": 4.9}, "250 °C": {"prefactor_THz": 30.0, "log10_of_the_rate_per_second": {"r²SCAN": 6.1, "HSE06": 6.8, "DD-PBE0": 6.7, "HISS": 6.7, "HSE06, relaxed": 6.5}, "range_in_decades": 0.7, "H's_rate_over_D's": 3.0}, "400 °C": {"prefactor_THz": 17.0, "log10_of_the_rate_per_second": {"r²SCAN": 7.5, "HSE06": 8.0, "DD-PBE0": 8.0, "HISS": 7.9, "HSE06, relaxed": 7.8}, "range_in_decades": 0.5, "H's_rate_over_D's": 2.4}}}, {"hop": "the proton moves to another O", "saddles_on_the_way": 3, "at_the_highest": "H turns on its O", "H_moves_Å": [3.05], "film's_change": {"furthest_move": "O by 0.96 Å", "move_over_0.5_Å": "9 O, 1 Ga and 1 In", "bonds_broken": "2 In–O, 2 Ga–O and 1 Sn–O", "bonds_made": "2 In–O, 1 Ga–O and 1 Sn–O"}, "saddle": {"its_unstable_mode_moves_most": "H", "hydrogen": [{"nearest_O_Å": 0.953, "next_O_Å": 2.27, "between_those_O_Å": 3.05, "nearest_O's_metals": "Sn at 2.02 Å (6 O), In at 2.16 Å (6 O)", "Bader_charge_e": 0.54}], "atoms_within_3.5_Å_of_the_moving_H_xyz": "H 0.00 0.00 0.00; O -0.71 -0.23 0.60; In 1.24 0.58 -1.73; O 2.21 0.51 0.12; O -0.01 -1.04 -2.03; Sn -0.02 -1.64 1.87; In -2.82 -0.25 0.19; O 0.82 -0.04 2.92; O -0.06 3.16 -0.41; O -0.38 1.67 -2.70; Ga 2.15 0.97 2.20; O 1.95 -2.18 1.54; O -2.77 1.75 0.40; O -0.85 -3.15 0.76; In -1.91 2.46 -1.32; O -2.81 0.45 -1.90", "imaginary_wavenumber_cm⁻¹": 713}, "end": {"hydrogen_is": "a hydroxyl", "hydrogen": [{"nearest_O_Å": 1.039, "next_O_Å": 1.47, "between_those_O_Å": 2.4, "nearest_O's_metals": "In at 2.10 Å (5 O), In at 2.17 Å (6 O), In at 2.24 Å (6 O)", "Bader_charge_e": 0.62}]}, "end_over_the_start_eV": {"r²SCAN": 0.48, "HSE06": 0.42, "DD-PBE0": 0.42, "HISS": 0.38, "HSE06, relaxed": 0.42}, "barrier_eV": {"r²SCAN": 1.14, "HSE06": 1.05, "DD-PBE0": 1.05, "HISS": 0.99, "HSE06, relaxed": 1.03}, "barrier's_range_across_methods": {"eV": 0.15, "percent_of_their_mean": 14}, "zero-point_change_eV": -0.01, "rates": {"100 °C": {"prefactor_THz": 17.0, "log10_of_the_rate_per_second": {"r²SCAN": -2.1, "HSE06": -1.0, "DD-PBE0": -1.0, "HISS": -0.1, "HSE06, relaxed": -0.7}, "range_in_decades": 2.0, "H's_rate_over_D's": 1.7}, "250 °C": {"prefactor_THz": 16.0, "log10_of_the_rate_per_second": {"r²SCAN": 2.3, "HSE06": 3.1, "DD-PBE0": 3.1, "HISS": 3.7, "HSE06, relaxed": 3.2}, "range_in_decades": 1.4, "H's_rate_over_D's": 1.5}, "400 °C": {"prefactor_THz": 16.0, "log10_of_the_rate_per_second": {"r²SCAN": 4.7, "HSE06": 5.3, "DD-PBE0": 5.3, "HISS": 5.8, "HSE06, relaxed": 5.5}, "range_in_decades": 1.1, "H's_rate_over_D's": 1.4}}}]}, {"charge": "−1", "start": {"hydrogen_is": "H on metal", "hydrogen": [{"nearest_O_Å": 2.258, "its_metals": "In at 1.77 Å (5 O), In at 2.36 Å (6 O)", "Bader_charge_e": -0.39}]}, "search": "22 relaxations at neighbouring places, 12 NEBs and 19 saddles", "ionising": "It can give electrons to the conduction band, as it becomes a hydroxyl. In r²SCAN the lowest such way found has its top 0.41 eV over the start. That is only an upper bound, and has no rate, since the band lies well over its true edge at this k-point.", "hops": "None with a converged saddle and its electrons trapped all the way was found within about 2.5 eV, which doesn't show that there is none."}], "note_on_the_runs": "A run of rough relaxations has up to four, with the time of all and the steps of the longest.", "run_times": ["rough r²SCAN relaxations of a search, in our DFT code, 10 runs (156 atoms): 164 to 1,046 s each on 4 vCPUs (AMD EPYC, Intel Xeon).", "rough r²SCAN bands, with their saddles and descents, in our DFT code, 53 runs (156 atoms): 150 to 5,179 s each on 4 vCPUs (AMD EPYC, Intel Xeon).", "r²SCAN saddle search and single point, in our DFT code, 4 runs (156 atoms): 284 to 1,195 s each on 8 vCPUs (AMD EPYC, Intel Xeon).", "single points in HSE06, DD-PBE0, HISS, with the search for lower states, in our DFT code, 6 runs (156 atoms): 39 to 53 s each on one H100.", "HSE06 saddle search and single point, in our DFT code, 3 runs (156 atoms): 36 to 41 s each on one H100.", "r²SCAN relaxation and single point, in our DFT code, 3 runs (156 atoms): 180 to 322 s each on 8 vCPUs (AMD EPYC, Intel Xeon).", "HSE06 relaxation and single point, in our DFT code, 3 runs (156 atoms): 24 to 26 s each on one H100.", "the whole cell's rough r²SCAN force constants, by finite differences, in our DFT code, 4 runs (156 atoms): 167 to 189 s each on one H100.", "single point with r²SCAN, then the RPA, in our DFT code, 2 runs (156 atoms): 77 to 79 s each on one H100."]}